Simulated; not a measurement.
{"material": "amorphous C₇₈B₉Si₈N₅ at 3.133 g/cm³", "nominal_atomic_percent": {"B": 9.0, "C": 78.0, "N": 5.0, "Si": 8.0}, "how_its_cells_were_made": "Learned potentials (NEPs) cooled 6 melts of about 100 atoms (starting temperature 4800 to 5700 K) at 10 to 48 K/ps, at the stated density. Of several coolings of each, the amorphous one of lowest energy was annealed by the learned potential PET-MAD. The amorphous ones were 6 from NEP89. VASP, in r²SCAN+rVV10 without spin, then relaxed each glass's atoms at 0 K. Springs hindered gas molecules from forming while it was hot. The density is an input. So fast a quench leaves far more dangling bonds than a real film has, and the composition may really crystallise or unmix.", "cell": "Number 6 of 6. One cell's values scatter about the glass's.", "atoms_in_the_cell": {"B": 9, "C": 78, "N": 5, "Si": 8}, "structure": {"method": "A learned potential's quench, last relaxed in r²SCAN+rVV10 by our DFT code.", "cubic_cell_side_angstrom": 8.897, "positions_angstrom": {"B": [[6.87, 6.86, 7.22], [0.29, 4.77, 0.59], [1.38, 7.43, 4.0], [7.31, 2.28, 5.1], [6.72, 8.43, 8.8], [8.77, 6.03, 1.65], [3.68, 8.35, 5.15], [1.75, 5.9, 1.61], [0.73, 6.9, 8.16]], "C": [[1.57, 0.91, 1.97], [2.0, 7.29, 7.31], [5.91, 7.36, 5.93], [2.8, 0.05, 0.04], [8.2, 8.82, 5.26], [0.17, 8.19, 3.02], [3.52, 7.29, 2.76], [1.54, 0.22, 0.73], [2.35, 5.97, 6.69], [3.94, 0.78, 0.51], [8.25, 3.42, 0.41], [7.88, 3.86, 3.11], [0.45, 6.71, 5.03], [0.51, 8.13, 0.37], [0.54, 1.75, 6.44], [3.15, 4.16, 2.79], [2.45, 4.35, 1.39], [1.38, 3.49, 5.1], [4.29, 4.49, 6.08], [0.99, 0.67, 7.26], [2.79, 2.74, 3.33], [5.54, 7.52, 8.52], [7.89, 5.35, 2.75], [7.39, 0.56, 7.89], [1.87, 1.09, 8.36], [4.77, 1.27, 8.46], [8.68, 1.38, 5.24], [4.58, 0.48, 7.27], [3.73, 2.11, 5.73], [2.21, 3.44, 7.37], [6.1, 6.9, 4.49], [4.28, 8.05, 3.66], [5.04, 1.83, 3.79], [0.96, 3.13, 6.48], [4.4, 7.88, 7.61], [6.99, 5.32, 7.58], [8.66, 7.66, 1.6], [3.15, 5.09, 0.13], [3.74, 5.94, 6.11], [5.77, 7.92, 3.35], [5.0, 1.81, 2.37], [5.41, 5.19, 2.86], [2.2, 4.9, 7.84], [7.96, 8.55, 3.89], [0.8, 1.47, 4.13], [5.68, 2.3, 0.1], [6.55, 5.76, 2.12], [2.29, 6.5, 3.09], [1.59, 2.55, 4.14], [8.69, 8.76, 7.97], [6.22, 1.25, 4.44], [6.11, 1.87, 1.5], [2.31, 2.97, 0.94], [6.22, 7.3, 2.0], [2.16, 2.51, 8.57], [4.54, 4.3, 2.29], [1.17, 5.65, 5.76], [3.04, 7.65, 8.28], [0.84, 0.59, 3.03], [3.88, 2.27, 4.3], [4.45, 7.27, 6.25], [3.95, 5.4, 4.77], [0.13, 7.8, 5.94], [7.26, 8.2, 1.36], [5.18, 7.25, 0.97], [3.87, 1.41, 1.73], [1.5, 8.3, 6.29], [7.59, 3.6, 4.37], [5.15, 5.8, 4.09], [2.74, 5.18, 3.84], [6.75, 0.29, 3.41], [3.93, 7.02, 1.46], [2.57, 1.96, 2.06], [1.7, 4.74, 4.79], [2.96, 6.54, 0.53], [3.49, 3.29, 6.5], [8.42, 7.43, 7.27], [7.09, 0.72, 1.99]], "N": [[2.19, 8.32, 5.05], [7.44, 4.69, 5.25], [3.97, 0.83, 6.11], [0.86, 5.3, 8.26], [6.7, 2.7, 6.48]], "Si": [[6.51, 0.26, 6.11], [8.73, 4.78, 6.81], [7.79, 6.14, 4.35], [6.12, 4.29, 6.38], [7.81, 2.5, 1.92], [4.77, 4.02, 0.47], [7.12, 4.99, 0.45], [7.25, 2.36, 8.06]]}}, "density": {"method": "It's an input.", "g_per_cm3": 3.13}, "pressure": {"method": "The static pressure at that density, in r²SCAN+rVV10 by our DFT code.", "known_error": "It was within 1.5 GPa of VASP's in 19 films. It depends on the quench, and isn't a prediction of a deposited film's stress.", "caution": "Some of these results are doubtful; see the notes after them.", "gpa": 18.1, "notes_on_the_results": {"caution": ["At this density the quenched network is strongly compressed, so the values below aren't those of a film that is free of stress."]}}, "thermal_conductivity": {"method": "Calculated by the harmonic theory of Allen and Feldman, in r²SCAN+rVV10 without spin, by our plane-wave PAW DFT code. That relaxed the cell's atoms again at its volume, to 0.003 eV/Å, and found its force constants by perturbation theory, at 500 eV and the k-point (¼, ¼, ¼). They were interpolated to 4×4×4 wavevectors. The long-ranged forces of the Born charges are left out in this cell, where the filled and empty levels at that k-point, which may be a defect's, lie within 0.5 eV, and the levels there are smeared by 0.05 eV. A mode's diffusivity sums its couplings to the others by the heat flux, and we gave that sum's delta function a Gaussian's standard deviation of 2.7 meV, which is four spacings of the lower half of the modes. The modes have Bose–Einstein statistics, and the structure is frozen at every temperature. Anharmonicity, the long free paths of sound waves, any electrons' heat and a film's interfaces are left out.", "known_error": "It failed its check, and can read far too low. For 17 films of silicon nitride, silicon and carbon at room temperature, it gave a median 0.7 of the measured value, and 0.4 to 1.0 for eight in ten. It told them apart no better than one constant does. Hydrogenated silicon came out at a third of the measured value, and a bulk diamond-like carbon at under a tenth. Three carbon films read 0.8 to 1.5 at room temperature, and 0.4 to 0.9 at 100 K.", "cautions": ["Some of these results are doubtful; see the notes after them."], "at_300_k_w_per_m_k": 1.84, "along_x_y_and_z_at_300_k_w_per_m_k": [1.57, 1.74, 2.21], "by_temperature_w_per_m_k": {"100 K": 0.424, "150 K": 0.808, "200 K": 1.2, "250 K": 1.54, "300 K": 1.84, "400 K": 2.28, "500 K": 2.56, "600 K": 2.75}, "notes_on_the_results": {"cautions": ["In this cell, halving or doubling the Gaussian changes the value at 100 K by 26%."]}}, "run_times": ["r²SCAN+rVV10 relaxation, perturbation theory and Allen–Feldman sums in our DFT code (100 atoms): 280 s on 16 vCPUs (AMD EPYC)."]}